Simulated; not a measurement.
{"formula": "Ba2TiTaS6", "space_group": "R-3m", "property": "refractive index and optical absorption", "method": {"name": "r²SCAN by independent particles, moved to HSE06's gap, without excitons, local fields, phonons or spin–orbit coupling", "program": "dft", "known_error": "In our tests on 54 crystals with direct gaps over 1.2 eV, it missed the refractive index measured below the gap by 3% on average, while Abbe numbers were about a quarter too high, and absorption near the edge was often only half the measured."}, "notes": ["Coordinates of k are in the reciprocal axes of the conventional cell."], "caution": "Some of these results are doubtful; see the notes after them.", "values": {"refractive_index_at_long_wavelengths": 3.44, "electronic_permittivity": 11.9, "refractive_index_at_589_nm": 2.88, "refractive_index_at_589_nm_by_polarisation": {"across c": 3.23, "along c": 2.0}, "birefringence_at_long_wavelengths": 0.824, "birefringence_at_589_nm": 1.232, "abbe_number": null, "onset_of_direct_absorption_at_1_per_μm_eV": 0.95, "onset_above_band_gap_eV": 0.4, "onset_of_direct_absorption_at_10_per_μm_eV": 0.98, "direct_absorption_at_589_nm_per_μm": 18, "efficiency_of_an_ideal_solar_cell_0.5_μm_thick_by_direct_absorption_percent": 13.0}, "structure": {"cell": {"a": 6.875, "c": 34.108}, "sites": [["Ba", "6c", 0, 0, 0.1224], ["Ba", "6c", 0, 0, 0.2941], ["Ti", "6c", 0, 0, 0.4188], ["Ta", "3a", 0, 0, 0], ["Ta", "3b", 0, 0, 0.5], ["S", "18h", 0.1661, 0.8339, 0.2092], ["S", "18h", 0.1668, 0.8332, 0.6257]], "relaxed_in": "r²SCAN", "starting_structure": "a calculated one from the Alexandria database"}, "ground_state": {"method": "r²SCAN", "program": "dft", "energy_above_hull_meV_per_atom": 30, "magnetic_order": "none"}, "notes_on_the_results": {"notes": ["Every transition is moved up by 0.38 eV, which makes the least direct gap 0.95 eV, as in HSE06. The band gap in HSE06 is 0.55 eV, and without phonons nothing is absorbed between the two.", "The transition across r²SCAN's least direct gap, at a point near k = (0.3, 0, 1.09), is weak: its Kane energy 2|p|²/m is 0.39 eV, as a mean over polarisations (0.06 across c and 1.0 along c). The first transition at that point whose mean Kane energy is 1 eV or more lies 2.36 eV higher. But absorption is strong just above that gap, so the transition across the least direct gap doesn't describe the edge.", "The polarisations' onsets lie close together: their spread, from where one reaches 1 per μm to where all do, is 0.01 eV.", "Up to 8 eV, the mean ε₂, smoothed by 0.1 eV, has peaks of 8.3 at 1.1 eV, 10 at 3.0 eV and 7.6 at 6.5 eV.", "Light of 589 nm lies above the direct gap, so the index there is the real part of a complex one, which we haven't tested and which can change fast with the wavelength. The mean index rises by 0.4412 from 656 to 486 nm, for an Abbe number of 4.3, which doesn't count, since the crystal absorbs at or near those wavelengths.", "Sunlight (AM1.5G) offers 65.1 mA/cm² above the band gap of 0.55 eV, of which a film 500 nm thick on a mirror, with no reflection at its front, absorbs 51.0 by direct transitions. With only the radiative loss of a perfect absorber with that gap, a film's efficiency would be 13.0%.", "The onsets share the error of HSE06's gap. In our tests on 27 semiconductors to which it gave under 1 eV, HSE06 missed the measured gap by 0.2 eV on average.", "The remaining notes are on the crystal's structure and ground state.", "The crystal lies 30 meV per atom above another structure of this formula, one from our own calculations in space group P-3m1.", "In r²SCAN, a gap as narrow as this crystal's is often half the real one, or less."]}, "run_times": {"this_property": ["HSE06 single point with band energies, 2 runs (20 atoms, 32 k-points): 36 s (bands at 2 k-points) and 56 s (bands at 10 k-points) on 16 vCPUs (AMD EPYC).", "HSE06 single point (20 atoms, 32 k-points): 22 s on 16 vCPUs (AMD EPYC).", "r²SCAN single point with independent-particle optics (20 atoms, 75 k-points, 207 bands, k·p interpolation between the k-points): 90 s on 4 vCPUs (AMD EPYC).", "r²SCAN single point with independent-particle optics (20 atoms, 75 k-points, 1 k-point for the optics, 70 empty bands): 29 s on 4 vCPUs (AMD EPYC).", "Together these used 38 vCPU-minutes."]}}